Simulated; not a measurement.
{"formula": "C12H8CdN8S2", "space_group": "P-1", "property": "orbital make-up of the electronic states", "method": {"name": "r²SCAN+rVV10, with Löwdin's projections of the states", "program": "our DFT code", "known_error": "In our tests on 61 crystals, our DFT code and VASP agreed within 0.05 eV on a centre and 1 point on a share nine times in ten, but another choice of orbitals often changes a share by 10 to 60% of itself, and typically moves a centre by 0.1 eV, or by 0.3 for an early metal's d and 0.7 for a metal's p."}, "notes": ["Our DFT code projects the states on free atoms' orbitals, made orthogonal by Löwdin's method, and our own script averages over energy, so counts and shares are approximate.", "A shell's centre is the mean energy of the middle 80% of its filled states, over all its element's atoms, and its marks are the means around their 10% and 90% points. Its count includes its share of the bonds, so a formally empty shell has one too.", "In our tests against measurement (in arXiv:1505.05245 and arXiv:2007.11150), r²SCAN put the d states of Zn and Cd 1.6 to 3.2 eV too high.", "Energies are from the valence-band top, and states are counted down to −12 eV, or −17 for Cd 4d. A shell may have gaps between its marks, so its centre is a mean and needn't be a level. Weight in a distant band can pull a mark far out, and the centre too.", "The shares of the highest filled and the lowest empty state are means over any states that are degenerate with them. Those within 0.3 eV can differ, since a flatter band nearby can outweigh that state.", "The rest of the states lies in shells that aren't named, such as most elements' outer s, or in no orbital, as between the atoms. Most metals' empty p shells aren't projected on, so their neighbours' counts and shares take in part of that weight.", "The remaining notes are on the crystal's structure and ground state.", "The gap in r²SCAN+rVV10 is typically 20 to 30% too narrow, by our tests."], "caution": "Some of these results are doubtful; see the notes after them.", "structure": {"cell": {"a": 5.491, "b": 7.176, "c": 9.363, "alpha": 94.81, "beta": 102.77, "gamma": 94.49}, "sites": [["Cd", "1a", 0, 0, 0], ["C", "2i", 0.0624, 0.796, 0.4357], ["C", "2i", 0.252, 0.1771, 0.7438], ["C", "2i", 0.3076, 0.3817, 0.4044], ["C", "2i", 0.3489, 0.3765, 0.5558], ["C", "2i", 0.4376, 0.7729, 0.9123], ["C", "2i", 0.459, 0.5065, 0.3486], ["N", "2i", 0.0513, 0.088, 0.7701], ["N", "2i", 0.1499, 0.8949, 0.3439], ["N", "2i", 0.1899, 0.2541, 0.6148], ["N", "2i", 0.3837, 0.1413, 0.107], ["H", "2i", 0.1716, 0.7556, 0.5371], ["H", "2i", 0.1632, 0.2872, 0.3294], ["H", "2i", 0.4407, 0.1859, 0.81], ["H", "2i", 0.4276, 0.5108, 0.2307], ["S", "2i", 0.1883, 0.6554, 0.9389]], "relaxed_in": "r²SCAN+rVV10", "starting_structure": "a measured one from the Crystallography Open Database"}, "values": {"filled_shells": {"Cd 4d": {"electrons_per_atom": 10.0, "centre_eV": -6.83, "lower_mark_eV": -7.7, "upper_mark_eV": -5.2}, "C 2p": {"electrons_per_atom": 2.6, "centre_eV": -5.11, "lower_mark_eV": -9.9, "upper_mark_eV": -1.3}, "N 2p": {"electrons_per_atom": 3.4, "centre_eV": -4.23, "lower_mark_eV": -9.4, "upper_mark_eV": -1.0}, "H 1s": {"electrons_per_atom": 0.7, "centre_eV": -6.78, "lower_mark_eV": -10.4, "upper_mark_eV": -3.9}, "S 3p": {"electrons_per_atom": 4.3, "centre_eV": -1.88, "lower_mark_eV": -5.9, "upper_mark_eV": -0.2}}, "shares_within_0.3_eV_of_the_valence_band_top_percent": {"S 3p": 66, "N 2p": 27, "C 2p": 3, "Cd 4d": 2, "the rest": 2}, "shares_within_0.3_eV_of_the_conduction_band_bottom_percent": {"C 2p": 83, "N 2p": 12, "the rest": 5}, "shares_of_the_highest_filled_state_percent": {"S 3p": 69, "N 2p": 25, "Cd 4d": 3, "C 2p": 1, "the rest": 3}, "shares_of_the_lowest_empty_state_percent": {"C 2p": 83, "N 2p": 10, "S 3p": 1, "the rest": 6}}, "ground_state": {"method": "r²SCAN+rVV10", "program": "our DFT code", "energy_above_hull_meV_per_atom": 263, "magnetic_order": "none"}, "notes_on_the_results": {"notes": ["What a shell has below the lowest energy that is counted, as in the 2s bands of N, O and F, is left out, so its count can be short. That limit may run through a band here, so the marks and centres of H 1s may depend on it."]}, "run_times": {"this_property": ["Our DFT code, r²SCAN+rVV10 single point with density of states (31 atoms, 60 k-points, 528-point k-mesh for the density of states): 83 s on 16 vCPUs (AMD EPYC)."]}}